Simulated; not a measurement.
{"formula": "Cs2NiMnS4", "space_group": "Fddd", "property": "band gap", "method": {"name": "HSE06, without phonons or spin–orbit coupling", "program": "dft", "known_error": "In our tests HSE06 left no gap in two magnets that are measured to have one of about 1 eV or more."}, "notes": ["The calculation keeps the crystal's symmetry, so it could miss a gap that needs orbitals or charges to order, or atoms to pair.", "The remaining notes are on the crystal's structure and ground state.", "Without a U, r²SCAN+rVV10 can turn an insulating sulfide or selenide with moments into a metal, as r²SCAN did GaV₄S₈ in our tests, though most such metals had no gap in HSE06 either.", "r²SCAN+rVV10 can give a metal moments that are too large, or that the real one lacks, and can choose the wrong order."], "caution": "The crystal's structure or ground state is in some doubt; see the notes after the results.", "structure": {"origin_choice": 2, "cell": {"a": 5.502, "b": 13.53, "c": 24.192}, "sites": [["Cs", "16g", 0.125, 0.125, 0.3013], ["Ni", "8a", 0.125, 0.125, 0.125], ["Mn", "8b", 0.125, 0.125, 0.625], ["S", "32h", 0.1227, 0.2856, 0.825]], "relaxed_in": "r²SCAN+rVV10", "starting_structure": "a calculated one from the Alexandria database"}, "values": {"band_gap_eV": 0.0}, "ground_state": {"method": "r²SCAN+rVV10", "program": "dft", "energy_above_hull_meV_per_atom": 44, "band_gap_eV": 0.0, "magnetic_order": "antiferromagnetic", "kind_of_order_is_decided_in_this_method": false}, "notes_on_the_results": {"notes": ["The remaining notes are on the crystal's structure and ground state.", "The magnetic order is undecided, since the lowest states are too close to rank with confidence."]}, "run_times": {"this_property": ["HSE06 single point with band energies, 2 runs (16 atoms, 40 k-points, bands at 6 k-points, spin-polarised): 71 to 78 s each on 32 vCPUs (AMD EPYC).", "PBEsol+U single point, 4 runs (16 atoms, 9 k-points, spin-polarised): 9 to 16 s each on 4 vCPUs (Intel Xeon), summing to 53 s.", "PBEsol+U search for the lowest filling of the orbitals (16 atoms, 9 k-points, spin-polarised, light settings): 24 s on 4 vCPUs (Intel Xeon).", "Together these used 85 vCPU-minutes."]}}